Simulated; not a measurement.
{"formula": "Y2Ti2O7", "space_group": "Fd-3m", "property": "the optical frequencies, with the atoms that move in each", "method": {"name": "lattice dynamics at Γ, starting from the crystal as relaxed in PBE", "program": "our DFT code", "run_in": "PBE", "as_run": ["Our DFT code calculated the vibrations at Γ by perturbation theory in PBE, for the relaxed crystal."], "in_general": "The harmonic frequencies at the zone centre of the primitive cell are calculated in the ground state's own method and magnetic order, for a metal or an insulator. They leave out the longitudinal shift, anharmonicity and the rest of the zone, so they can't show that a crystal is stable. Against 15 or more crystals' measurements, r²SCAN's and HSE06's highest frequency was typically 2 or 3% off, more if soft. Our DFT code gives the force constants, or VASP the forces on displaced atoms, from which our own scripts take them. The scripts impose the crystal's symmetry and the acoustic sum rule, and find the modes.", "caveats": ["An imaginary frequency means that in PBE the crystal would distort along that vibration."]}, "notes": ["Our DFT code calculated the vibrations at Γ by perturbation theory in PBE, for the relaxed crystal."], "caution": "Some of these results are doubtful; see the notes after them.", "values": {"lowest_optical_vibration_at_Γ_in_cm⁻¹": -64, "highest_vibration_at_Γ_without_the_longitudinal_shift_in_cm⁻¹": 750}, "structure": {"origin_choice": 2, "cell": {"a": 10.157}, "sites": [["Y", "16c", 0, 0, 0], ["Ti", "16d", 0.5, 0.5, 0.5], ["O", "8a", 0.125, 0.125, 0.125], ["O", "48f", 0.4203, 0.125, 0.125]], "relaxed_in": "PBE", "starting_structure": "a measured one from the Crystallography Open Database"}, "notes_on_the_results": {"notes": ["Optical vibrations at Γ in cm⁻¹, each with the element that has the largest share of its kinetic energy: 64i (×3, 77% Ti), 62i (×3, 97% Ti), 6i (×3, 96% Y), 70 (×2, 90% Y), 98 (×3, 61% Y), 168 (×3, 59% O), 170 (×2, 75% O), 232 (×3, 68% O), 249 (×3, 100% O), 275 (53% O), 277 (×3, 100% O), 287 (×3, 100% O), 305 (×2, 100% O), 346 (×3, 59% Ti), 380 (56% Ti), 395 (43% O), 420 (×3, 86% O), 423 (×3, 100% O), 461 (×2, 74% Ti), 486 (100% O), 515 (×3, 100% O), 517 (×3, 69% O), 548 (×3, 100% O), 556 (×3, 100% O), 750 (×3, 100% O). In a polar crystal these are the transverse frequencies.", "An imaginary frequency means that in PBE the crystal would distort along that vibration. Moving the atoms along the vibration at 64i cm⁻¹ would lower the space group to I4_1md, R3m or Ima2, or further, depending on how its components are combined.", "By site, the lowest vibration's kinetic energy is 77% Ti and 14% O2.", "With an imaginary vibration, no element's frequency in step with its copies is given, nor the root mean square of all."]}, "run_times": {"this_calculation": ["Our DFT code, PBE DFPT Γ-point phonons with their ground state (22 atoms, 4×4×4 k-mesh): 88 s on 16 vCPUs (AMD EPYC)."]}}